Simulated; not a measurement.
{"formula": "Sr2Pd7", "space_group": "R-3m", "property": "orbital make-up of the electronic states", "method": {"name": "r²SCAN, with Löwdin's projections of the states", "program": "our DFT code", "known_error": "In our tests on 61 crystals, our DFT code and VASP agreed within 0.05 eV on a centre and 1 point on a share nine times in ten, but another choice of orbitals often changes a share by 10 to 60% of itself, and typically moves a centre by 0.1 eV, or by 0.3 for an early metal's d and 0.7 for a metal's p."}, "notes": ["Our DFT code projects the states on free atoms' orbitals, made orthogonal by Löwdin's method, and our own script averages over energy, so counts and shares are approximate.", "A shell's centre is the mean energy of the middle 80% of its filled states, over all its element's atoms, and its marks are the means around their 10% and 90% points. Its count includes its share of the bonds, so a formally empty shell has one too.", "Energies are from the Fermi level, and states are counted down to −12 eV. A shell may have gaps between its marks, so its centre is a mean and needn't be a level. Weight in a distant band can pull a mark far out, and the centre too.", "Densities of states are of both spins, and are converged to about 5%, except beside narrow peaks and in dips. Those at the Fermi level are averaged over about 0.1 eV, so beside a steep edge they take in its tail.", "The rest of the states lies in shells that aren't named, such as most elements' outer s, or in no orbital, as between the atoms. Most metals' empty p shells aren't projected on, so their neighbours' counts and shares take in part of that weight.", "The empty d shell of Sr is projected on for the shares, and not for the counts.", "The d shell of Sr is wide enough to take in part of the neighbours' states, so its weight at the Fermi level can be too high."], "caution": "The crystal's structure or ground state is in some doubt; see the notes after the results.", "values": {"filled_shells": {"Pd 4d": {"electrons_per_atom": 9.4, "centre_eV": -2.44, "lower_mark_eV": -4.1, "upper_mark_eV": -0.8}}, "states_at_the_fermi_level_per_eV_per_atom": 0.78, "mean_states_per_eV_per_atom_in_ranges_from_the_fermi_level": {"−1.5 to 0 eV": 1.49, "−0.3 to 0 eV": 0.78, "0 to 0.3 eV": 0.65, "0 to 1.5 eV": 0.34}, "shares_at_the_fermi_level_percent": {"Pd 4d": 87, "Sr 4d": 4, "the rest": 9}, "states_at_the_fermi_level_per_eV_per_atom_of_its_element": {"Sr 4d": 0.15, "Pd 4d": 0.87}}, "structure": {"cell": {"a": 5.458, "c": 39.958}, "sites": [["Sr", "6c", 0, 0, 0.3523], ["Sr", "6c", 0, 0, 0.4493], ["Pd", "3a", 0, 0, 0], ["Pd", "6c", 0, 0, 0.1118], ["Pd", "6c", 0, 0, 0.222], ["Pd", "9d", 0.5, 0, 0.5], ["Pd", "18h", 0.1659, 0.8341, 0.7229]], "relaxed_in": "r²SCAN", "starting_structure": "a calculated one from the Alexandria database"}, "ground_state": {"method": "r²SCAN", "program": "our DFT code", "energy_above_hull_meV_per_atom": 0, "magnetic_order": "ferromagnetic", "kind_of_order_is_decided_in_this_method": false}, "notes_on_the_results": {"notes": ["Within 1.5 eV of the Fermi level the density of states, per eV and atom and averaged over about 0.1 eV, is highest (2.70) at the lower end of that range. Within 1.5 eV of the Fermi level it is lowest (0.22) at +0.80 eV.", "The remaining notes are on the crystal's structure and ground state.", "The magnetic order is undecided, since the lowest states are too close to rank with confidence. DFT often gives a metal weak moments that the real one lacks, so this one's may not be real."]}, "run_times": {"this_property": ["Our DFT code, r²SCAN single point with density of states, 2 runs (18 atoms, 8×8×8 k-mesh, 14×14×14 k-mesh for the density of states, spin-polarised): 3.9 to 5.6 min each on 16 vCPUs (AMD EPYC).", "Of these, the runs added for the analysis of the shells (methods run: r²SCAN) used 89 vCPU-minutes.", "Of these, the runs added for the analysis of the Fermi level (methods run: r²SCAN) used 62 vCPU-minutes.", "A calculation may also rest on runs that weren't added for it."]}}